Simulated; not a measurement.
{"material": "amorphous Ge₄₃Si₁₉Te₃₈", "nominal_atomic_percent": {"Ge": 43.0, "Si": 19.0, "Te": 38.0}, "how_its_cells_were_made": "A learned potential (a NEP) cooled 6 melts of about 100 atoms (starting temperature 1200 K) at 0.7 K/ps, under 0.3 GPa, and another, PET-MAD, annealed them. VASP, in r²SCAN+rVV10 without spin, then relaxed each glass's atoms and volume at 0 K. The melts were cooled under a load, which was chosen to bring six trial glasses near their measured densities. So fast a quench leaves more disorder than a real glass has, and the composition may really crystallise or unmix.", "cell": "Number 2 of 6. One cell's values scatter about the glass's.", "atoms_in_the_cell": {"Ge": 43, "Si": 19, "Te": 38}, "structure": {"method": "A learned potential's quench, last relaxed in r²SCAN+rVV10 by our DFT code.", "cubic_cell_side_angstrom": 14.151, "positions_angstrom": {"Ge": [[11.27, 1.43, 5.59], [5.92, 12.85, 12.38], [4.89, 9.77, 10.85], [8.15, 3.27, 5.87], [12.87, 1.76, 8.92], [13.41, 4.66, 13.73], [9.25, 0.53, 11.95], [4.03, 1.89, 8.13], [0.3, 4.23, 4.49], [13.29, 4.02, 7.92], [13.04, 14.02, 4.76], [14.08, 8.63, 12.35], [7.57, 2.94, 9.82], [0.81, 6.16, 2.71], [10.9, 3.77, 11.14], [0.38, 10.85, 1.21], [3.39, 8.58, 1.25], [4.26, 3.29, 11.61], [13.32, 10.43, 6.63], [7.73, 3.73, 13.8], [12.44, 0.47, 0.38], [9.0, 1.21, 4.76], [0.67, 0.41, 3.09], [10.17, 9.45, 8.93], [1.96, 14.04, 13.34], [10.65, 3.35, 2.28], [10.55, 13.79, 1.74], [9.51, 11.27, 5.19], [8.04, 12.92, 10.56], [12.78, 2.85, 1.13], [9.18, 7.63, 3.63], [9.08, 5.06, 1.36], [11.91, 11.95, 11.59], [4.78, 1.43, 1.77], [7.23, 1.67, 0.94], [6.28, 10.33, 12.95], [6.52, 5.09, 9.33], [2.19, 2.04, 12.14], [1.99, 8.67, 8.42], [0.33, 13.38, 0.95], [0.18, 3.35, 11.92], [13.49, 13.55, 8.6], [2.51, 0.51, 4.72]], "Si": [[14.06, 9.97, 8.9], [0.55, 2.71, 2.6], [11.59, 0.13, 12.34], [7.73, 13.91, 13.66], [2.6, 9.09, 4.71], [12.52, 1.98, 11.22], [9.78, 11.19, 10.59], [8.45, 1.87, 7.89], [10.91, 9.89, 6.65], [10.74, 1.34, 7.96], [1.76, 12.32, 11.59], [9.16, 1.46, 2.44], [4.82, 0.9, 4.12], [0.39, 8.74, 5.39], [8.14, 13.27, 5.51], [13.96, 11.9, 10.3], [8.84, 2.88, 11.81], [8.11, 8.09, 9.03], [14.11, 12.7, 6.47]], "Te": [[11.58, 3.94, 4.72], [10.66, 4.57, 8.67], [0.44, 5.09, 10.03], [4.13, 13.31, 0.48], [12.39, 8.21, 9.71], [13.36, 8.18, 3.28], [6.02, 8.51, 0.68], [3.2, 7.75, 10.55], [7.25, 13.7, 7.88], [2.46, 12.55, 6.22], [5.99, 12.79, 4.24], [7.44, 5.71, 3.33], [7.46, 6.83, 11.13], [3.91, 4.47, 9.18], [5.5, 2.98, 5.34], [11.4, 5.86, 12.62], [5.67, 1.32, 10.62], [4.0, 9.27, 6.8], [1.02, 6.61, 14.14], [3.07, 10.77, 2.91], [0.85, 6.77, 6.95], [6.64, 10.15, 8.91], [1.77, 2.53, 6.2], [8.94, 12.07, 0.72], [10.63, 7.47, 5.83], [3.3, 6.92, 3.53], [2.04, 10.29, 13.2], [10.29, 7.35, 1.26], [8.77, 9.51, 12.34], [7.4, 6.38, 7.25], [11.59, 12.12, 3.54], [2.79, 3.25, 1.31], [5.41, 4.92, 13.31], [7.89, 9.87, 3.74], [12.26, 10.29, 13.67], [1.95, 0.98, 9.73], [10.94, 12.9, 8.15], [3.61, 11.93, 9.92]]}}, "density": {"method": "The volume that VASP's r²SCAN+rVV10 gave after the learned potential's quench.", "known_error": "It was about 4% under the measured density in 32 chalcogenide glasses and films.", "g_per_cm3": 4.98}, "thermal_conductivity": {"method": "Calculated by the harmonic theory of Allen and Feldman, in r²SCAN+rVV10 without spin, by our plane-wave PAW DFT code. That relaxed the cell's atoms again at its volume, to 0.003 eV/Å, and found its force constants by perturbation theory, at 300 eV and Γ. They were interpolated to 4×4×4 wavevectors, with the long-ranged forces of the Born charges. A mode's diffusivity sums its couplings to the others by the heat flux, and we gave that sum's delta function a Gaussian's standard deviation of 0.44 meV, which is four spacings of the lower half of the modes. The modes have Bose–Einstein statistics, and the structure is frozen at every temperature. Anharmonicity, the long free paths of sound waves, any electrons' heat and a film's interfaces are left out.", "known_error": "It usually reads low, and it failed its check on changes. For about 35 chalcogenide glasses and films at room temperature, it gave a median of about 0.75 of the measured value, and 0.6 to 1.15 for eight in ten. Most bulk selenides read about 0.7, as did Ge₂Sb₂Te₅, the best-measured film, while one laboratory's films and two Te-rich glasses mostly read high. It followed the changes among bulk Ge–Ga–Se glasses, but among like tellurides it did worse than assuming none. Other temperatures are unchecked, and many such glasses soften or crystallise below 600 K.", "at_300_k_w_per_m_k": 0.176, "along_x_y_and_z_at_300_k_w_per_m_k": [0.185, 0.151, 0.191], "by_temperature_w_per_m_k": {"100 K": 0.157, "150 K": 0.168, "200 K": 0.172, "250 K": 0.175, "300 K": 0.176, "400 K": 0.177, "500 K": 0.178, "600 K": 0.178}}, "dielectric_response": {"method": "Perturbation theory in r²SCAN+rVV10 by our DFT code, on one shifted k-point, with the ions' part from the harmonic modes at Γ. One soft mode can dominate that part in a cell.", "known_error": "These weren't checked against measurements, and defect levels in a quenched cell's gap can inflate them. In 99 chalcogenide cells the electronic constant was a median 6% above that of a method in VASP, and the static one 9%. In this cell, the program warned that the k-points may be too few for this response.", "electronic_dielectric_constant": 17.6, "static_dielectric_constant": 25.5, "mean_born_charges_e": {"Ge": 1.01, "Si": 0.85, "Te": -1.57}}, "run_times": ["r²SCAN+rVV10 relaxation, perturbation theory with a field and Allen–Feldman sums in our DFT code (100 atoms): 878 s on 16 vCPUs (AMD EPYC)."]}